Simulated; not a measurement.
{"formula": "Y3Si2", "space_group": "Immm", "property": "orbital make-up of the electronic states", "method": {"name": "r²SCAN, with Löwdin's projections of the states", "program": "our DFT code", "known_error": "In our tests on 61 crystals, our DFT code and VASP agreed within 0.05 eV on a centre and 1 point on a share nine times in ten, but another choice of orbitals often changes a share by 10 to 60% of itself, and typically moves a centre by 0.1 eV, or by 0.3 for an early metal's d and 0.7 for a metal's p."}, "notes": ["Our DFT code projects the states on free atoms' orbitals, made orthogonal by Löwdin's method, and our own script averages over energy, so counts and shares are approximate.", "A shell's centre is the mean energy of the middle 80% of its filled states, over all its element's atoms, and its marks are the means around their 10% and 90% points. Its count includes its share of the bonds, so a formally empty shell has one too.", "Energies are from the Fermi level, and states are counted down to −17 eV. A shell may have gaps between its marks, so its centre is a mean and needn't be a level. Weight in a distant band can pull a mark far out, and the centre too.", "Densities of states are of both spins, and are converged to about 5%, except beside narrow peaks and in dips. Those at the Fermi level are averaged over about 0.1 eV, so beside a steep edge they take in its tail.", "The rest of the states lies in shells that aren't named, such as most elements' outer s, or in no orbital, as between the atoms. Most metals' empty p shells aren't projected on, so their neighbours' counts and shares take in part of that weight.", "The d shell of Y is wide enough to take in part of the neighbours' states, so its weight in the filled states and at the Fermi level can be too high."], "caution": "The crystal's structure or ground state is in some doubt; see the notes after the results.", "values": {"filled_shells": {"Y 4d": {"electrons_per_atom": 2.1, "centre_eV": -1.82, "lower_mark_eV": -5.8, "upper_mark_eV": -0.2}, "Si 3p": {"electrons_per_atom": 3.1, "centre_eV": -2.6, "lower_mark_eV": -4.9, "upper_mark_eV": -1.2}}, "states_at_the_fermi_level_per_eV_per_atom": 0.61, "mean_states_per_eV_per_atom_in_ranges_from_the_fermi_level": {"−1.5 to 0 eV": 0.56, "−0.3 to 0 eV": 0.74, "0 to 0.3 eV": 0.69, "0 to 1.5 eV": 0.73}, "shares_at_the_fermi_level_percent": {"Y 4d": 79, "Si 3p": 9, "the rest": 12}, "states_at_the_fermi_level_per_eV_per_atom_of_its_element": {"Y 4d": 0.81, "Si 3p": 0.13}}, "structure": {"cell": {"a": 4.319, "b": 6.256, "c": 8.892}, "sites": [["Y", "2a", 0, 0, 0], ["Y", "4j", 0.5, 0, 0.3015], ["Si", "4h", 0, 0.1969, 0.5]], "relaxed_in": "r²SCAN", "starting_structure": "a calculated one from the Alexandria database"}, "ground_state": {"method": "r²SCAN", "program": "our DFT code", "energy_above_hull_meV_per_atom": 110, "magnetic_order": "ferromagnetic", "kind_of_order_is_decided_in_this_method": false}, "notes_on_the_results": {"notes": ["Within 1.5 eV of the Fermi level the density of states, per eV and atom and averaged over about 0.1 eV, is highest (1.05) at +0.60 eV. It stays above half of that from −0.68 to +1.38 eV. Within 1.5 eV of the Fermi level it is lowest (0.33) at −0.95 eV.", "The remaining notes are on the crystal's structure and ground state.", "Another structure of this formula, one built by analogy with a form of Ce₃Si₂, in space group P4/mbm, lies 81 meV per atom below the crystal.", "The magnetic order is undecided, since the lowest states are too close to rank with confidence. DFT often gives a metal weak moments that the real one lacks, so this one's may not be real."]}, "run_times": {"this_property": ["Our DFT code, r²SCAN single point with density of states, 2 runs (5 atoms, 10×10×10 k-mesh, 19×19×19 k-mesh for the density of states, spin-polarised): 57 to 58 s each on 16 vCPUs (AMD EPYC)."]}}